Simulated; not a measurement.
{"formula": "La2OSeF2", "space_group": "R-3m", "property": "point defect", "of": {"defect": "interstitial H"}, "method": {"name": "HSE06 supercell at one k-point, with the atoms held where r²SCAN left them after a search in PBEsol, and corrected for its size", "program": "VASP 6.6.1, with our DFT code for the band gap and the permittivities, and pydefect 0.10.1 for the correction", "known_error": "Hydrogen's levels were 0.09 eV from measured ones on average in eight semiconductors, though in wide gaps it came out deep where a shallow state is also seen."}, "notes": ["Charges from +1 to −1 were calculated, in a supercell of 84 atoms whose images lie 11.0 Å apart. There, at one mean-value k-point, away from Γ, VASP relaxed 13 defect structures with PBEsol, and then, with r²SCAN, the best at each charge that the defect held. A relaxation stops, often at its first step in the second functional, once it is predicted to gain under 4 meV more in the first or 8 meV in the second, and that gain is counted. One that runs out of steps may have up to 50 meV left. The size correction (after Kumagai and Oba) uses a static permittivity of 15.7 to 15.9 by axis.", "Only its likeliest places were calculated, so a lower one may have been missed. Only the nearest neighbours are listed, so longer bonds may be left out.", "The remaining notes are on the crystal's structure and ground state.", "The gap in r²SCAN is typically 20 to 30% too narrow, by our tests."], "caution": "Some of these results are doubtful; see the notes after them.", "values": {"host_band_gap_eV": 3.76, "stable_charges": [1, -1], "transition_levels": [{"charges": "+1/-1", "above_valence_band_eV": 2.01, "below_conduction_band_eV": 1.76}]}, "structure": {"cell": {"a": 4.154, "c": 44.643}, "sites": [["La", "6c", 0, 0, 0.1332], ["La", "6c", 0, 0, 0.2934], ["O", "6c", 0, 0, 0.1862], ["Se", "6c", 0, 0, 0.4207], ["F", "6c", 0, 0, 0.0358], ["F", "6c", 0, 0, 0.348]], "relaxed_in": "r²SCAN", "starting_structure": "a calculated one from the Open Quantum Materials Database"}, "ground_state": {"method": "r²SCAN", "program": "our DFT code", "energy_above_hull_meV_per_atom": 16, "magnetic_order": "none"}, "notes_on_the_results": {"notes": ["VASP then ran HSE06 on four of the defect's structures and on the perfect cell, with the atoms held. Those are the states that were stable in r²SCAN or might become so, and the hybrid hasn't tested any other charge. The valence-band top is the perfect cell's highest level, moved by r²SCAN's step from its k-point to the true top, and the gap of 3.8 eV is HSE06's by our DFT code.", "As the Fermi level rises through the gap, the defect's charge goes from +1 to −1. (+1/−1) lies 2.01 eV above the valence-band top and 1.76 eV below the conduction-band bottom. It takes more than one electron at once (negative U), and there the charge 0 lies 1.13 eV higher.", "Counting from the valence-band top, the study from r²SCAN's energies, in the same gap, has (+1/−1) at 1.85 eV.", "At a charge of +1, it has 1 O at 0.98 Å. At a charge of −1, it has 6 O at 2.66 Å, 6 La at 2.74 Å and 2 Se at 3.56 Å.", "Much of the conduction-band bottom lies on La, whose 4f levels r²SCAN misplaces, so the defect's levels are less sure than usual. Not every starting structure settled in the search for a distortion that traps a hole at a charge of −1, so a lower state at a charge of 0 may have been missed.", "HSE06 often makes so wide a gap too narrow, by a few tenths of an eV or, in the widest, by over 2 eV, so levels may lie further from one edge or both than is given, and one just inside the true gap may be missed.", "The remaining notes are on the crystal's structure and ground state.", "The crystal lies 16 meV per atom above another structure of this formula, one from OQMD in space group P6_3/m."]}, "run_times": {"this_property": ["Our DFT code, r²SCAN single point (12 atoms, 49 k-points): 5 s on 4 vCPUs (AMD EPYC).", "Our DFT code, HSE06 single point with band energies (12 atoms, 25 k-points, bands at 3 k-points): 45 s on 16 vCPUs (AMD EPYC).", "Our DFT code, r²SCAN single point with band energies (12 atoms, 100 k-points, bands at 4 k-points): 11 s on 4 vCPUs (AMD EPYC).", "Our DFT code, r²SCAN DFPT Γ-point phonons, permittivity and Born charges with their ground state (12 atoms, 49 k-points, further k-points of its own for the field's response): 29 s on 16 vCPUs (AMD EPYC).", "pydefect, finite-size charge corrections, 22 runs: 2 to 3 s each on 4 vCPUs, summing to 49 s.", "Its runs, timed or not, include those on the perfect crystal, and the semilocal search for the defect's structures."]}}